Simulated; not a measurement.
{"material": "amorphous In₅₈Zn₄₂ oxide", "family": "amorphous oxide semiconductors", "design": {"base": "In", "second": "Zn", "second_percent": 42, "third": null, "third_percent": 0, "fourth": null, "fourth_percent": 0}, "nominal_atomic_percent": {"In": 25.33, "O": 56.33, "Zn": 18.34}, "method": "The learned potential PET-MAD-S 1.6 cooled 6 melts of about 103 atoms (starting temperature 2900 to 3300 K) at 64 to 200 K/ps, with its pressure corrected to DFT's, to 45% of their starting temperature, and then to 300 K in a few ps. r²SCAN+rVV10 then relaxed each glass's atoms and volume at 0 K. Springs kept the hot anions from pairing. So fast a quench leaves more disorder than a real glass has, and the composition may really crystallise or unmix. VASP then calculated the cells in r²SCAN+rVV10 at one k-point, without spin. A cell counts as relaxed if no force is over 0.15 eV/Å. A learned potential proposes how the ions follow a strain or a field, and directions in which it slides are pinned. That can leave one cell's modulus a fifth too high. The moduli are Voigt's averages, an upper bound. Neighbours are counted within 1.32 times the cation's usual distance to its three nearest anions, and their means are over the cations. The mean bond length averages each kind of bond's median. The formation energy is from the elements' crystals and molecules, whose runs had their own cutoff and k-meshes, with no correction. The electrons' responses are plain r²SCAN's. ε∞ is from our DFT code, by perturbation theory on a 3×3×3 mesh, with the cells as VASP had relaxed them. The ions' part of κ is VASP's, with Born charges from a finite field at one k-point. The spectrum is VASP's, of independent electrons on a 3×3×3 mesh, with the empty bands raised by HSE06's shift. Tauc's line is fitted where α is 30,000 to 200,000 per cm, and no gap is given where it ends well below the cells' lowest transitions. The index is at 633 nm, from our DFT code's ε∞, with that spectrum's dispersion.", "check_against_measurements": {"summary": "Against measurements on dense films and bulk glasses of oxides and oxynitrides, this method's mean error, and its root-mean-square error in a change, were: density 1% low and 5% (45 cases); Young's modulus 18% low and 21% (29 cases); index 1% high and 3% (34 cases); dielectric constant κ 3% low and 37% (76 cases); Tauc gap 13% low and 23% (31 cases, and 1 with no value). Over amorphous materials of all sorts, they were 1% high and 2% for 50 bond lengths, and 1% high and 13% for 53 coordination numbers. No formation energy or thermal conductivity was compared. Those cases had ε∞ from VASP's finite field at one k-point, so the index and κ with our DFT code's ε∞ haven't been compared with measurements.", "properties": {"density": {"bar": "met", "least_change_taken_as_resolved": "12%"}, "Young's modulus": {"bar": "missed, with an error in a change of 21% (23% among films), against a bar of 11% and 64% for predicting no change", "least_change_taken_as_resolved": "26%"}, "refractive index": {"bar": "missed, with an error in a change of 4.1% among films, against a bar of 3.5% and 19% for predicting no change", "least_change_taken_as_resolved": "7%"}, "dielectric constant κ": {"bar": "missed, with an error in a change of 37% (45% among films), against a bar of 15% and 90% for predicting no change", "least_change_taken_as_resolved": "57%"}, "mean bond length": {"bar": "missed, with an error in a change of 2.7% among films, against a bar of 2% and 22% for predicting no change", "least_change_taken_as_resolved": "4%"}, "mean coordination number": {"bar": "missed, with an error in a change of 13% (15% among films), against a bar of 10% and 69% for predicting no change", "least_change_taken_as_resolved": "17%"}}}, "density_g_per_cm3": {"mean": 6.539, "standard_error": 0.048, "cells": 6}, "youngs_modulus_gpa": {"mean": 108.299, "standard_error": 4.854, "cells": 6}, "refractive_index": {"mean": 2.226, "standard_error": 0.005, "cells": 4}, "static_dielectric_constant": {"mean": 15.119, "standard_error": 0.436, "cells": 4}, "mean_coordination": {"mean": 5.074, "standard_error": 0.023, "cells": 6}, "mean_bond_length_angstrom": {"mean": 2.105, "standard_error": 0.003, "cells": 6}, "formation_energy_ev_per_atom": {"mean": -1.69, "standard_error": 0.009, "cells": 6}, "reuss_lower_bound_on_youngs_modulus_gpa": 100.254, "neighbours": {"In": {"O": {"number": 5.59, "median_distance_angstrom": 2.164}}, "O": {"In": {"number": 2.513, "median_distance_angstrom": 2.164}, "Zn": {"number": 1.421, "median_distance_angstrom": 1.999}}, "Zn": {"O": {"number": 4.363, "median_distance_angstrom": 1.999}}}, "notes_on_the_results": {"remarks": ["1 of the 6 melts showed Bragg peaks at first, and ended amorphous only when cooled again, faster.", "HSE06's highest filled and lowest empty levels at Γ, which may be a defect's, lie 2.04, 2.10, 1.99, 2.10 eV apart in the cells. It puts the six levels on each side of the gap 1.15 eV further apart, on average, than r²SCAN does.", "No Tauc gap is given, since the fitted line ends below the cells' lowest transitions.", "The cells' own indices are 2.218, 2.219, 2.231, 2.237, and those cells' mean density is 6.553 g/cm³."]}, "run_times": ["melt and quench on the learned potential PET-MAD-S 1.6 (101 atoms): 3,368 s on 16 vCPUs (AMD EPYC).", "r²SCAN response to a field in our DFT code, 4 runs (101 to 103 atoms): 28 to 36 s each on one H100."]}